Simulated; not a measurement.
{"formula": "TmAu3", "space_group": "Pmmn", "property": "relaxed structure and ground state", "method": {"name": "revPBE", "program": "our DFT code", "in_general": "The crystal is relaxed with density functional theory in our DFT code, a plane-wave PAW code, using revPBE, a GGA functional, with spin. DFT starts from a learned potential's guess (PET-MAD or PET-OMat) where that lies near the starting structure, and from the starting structure too where the guess goes far. A few collinear magnetic orders are tried wherever a moment survives, and the relaxation keeps the starting symmetry unless such an order lowers it. All this is at 0 K, for perfectly ordered crystals, without zero-point energy, spin–orbit coupling, a Hubbard U or long-range dispersion forces.", "caveats": ["Holding 4f in the core can leave false steps in formation energy against La and Lu, which keep it in the valence. We haven't measured them in revPBE. A frozen 4f shell overstates the lanthanides' contraction. In our r²SCAN tests against measured cells, insulators' volumes were typically 2% too large with Pr or Nd and 1 to 2% too small with Dy to Tm, against 0.5% too large with Y, La or Lu.", "Our PAW files hold the 4f electrons of Tm in the core, as those of a trivalent ion, so its 4f moments and levels are left out unless a method treats that shell by name."]}, "notes": ["Tm is calculated as trivalent, with its 4f electrons held in the core, so their moment and levels are left out. Its PAW file is pslibrary's, regenerated by Quantum ESPRESSO 7.5's atomic code with an added f projector that was set by agreement with VASP.", "Holding 4f in the core can leave false steps in formation energy against La and Lu, which keep it in the valence. We haven't measured them in revPBE. A frozen 4f shell overstates the lanthanides' contraction. In our r²SCAN tests against measured cells, insulators' volumes were typically 2% too large with Pr or Nd and 1 to 2% too small with Dy to Tm, against 0.5% too large with Y, La or Lu."], "values": {"volume_Å3_per_atom": 20.11, "density_g_per_cm3": 15.69, "formation_energy_eV_per_atom": -0.725, "band_gap_eV": 0.0, "magnetic_order_without_4f_moments": "none"}, "structure": {"origin_choice": 2, "cell": {"a": 5.038, "b": 6.185, "c": 5.163}, "sites": [["Tm", "2a", 0.25, 0.25, 0.1566], ["Au", "2b", 0.25, 0.75, 0.1648], ["Au", "4e", 0.25, 0.5053, 0.6632]], "relaxed_in": "revPBE", "starting_structure": "a calculated one from the Materials Project", "before_relaxation": {"space_group": "Pmmn", "origin_choice": 2, "cell": {"a": 4.958, "b": 6.078, "c": 5.097}, "sites": [["Tm", "2a", 0.25, 0.25, 0.1543], ["Au", "2b", 0.25, 0.75, 0.1644], ["Au", "4e", 0.25, 0.5051, 0.6612]]}}, "notes_on_the_results": {"notes": ["Relaxed TmAu₃: space group Pmmn, 8 atoms in the primitive cell, 20.11 Å³ per atom, 15.69 g/cm³", "Neighbours: Tm has 12 Au at 3.00 to 3.09 Å [anticuboctahedron]. Au1 has 8 Au (2 at 2.99, 2 at 3.00 and 4 at 3.10 Å) and 4 Tm (2 at 3.02 and 2 at 3.09 Å) [anticuboctahedron]. Au2 has 8 Au at 2.99 to 3.16 Å and 4 Tm (1 at 3.00, 1 at 3.05 and 2 at 3.08 Å) [anticuboctahedron].", "Formation energy: −0.725 eV per atom, from hcp Tm (space group P6_3/mmc) and fcc Au (space group Fm-3m).", "Magnetism: no moments. No lower state came from starting with parallel spins. Tm's 4f moment is left out, since its 4f electrons are held in the core.", "Band gap (revPBE): none, so it is a metal. The density of states at the Fermi level, averaged over about 0.1 eV, is 0.35 per eV per atom."]}, "run_times": {"this_calculation": ["The learned potential PET-OMat, first guess at the structure, which DFT may not use (8 atoms): 9 s on 4 vCPUs (AMD EPYC).", "Our DFT code, revPBE single point, 5 runs (8 atoms): from 4 s (200 k-points, light settings) to 15 s (200 k-points, spin-polarised, light settings) on 4 vCPUs (AMD EPYC), summing to 44 s.", "Our DFT code, revPBE relaxation (8 atoms, 240 k-points, 7 steps): 41 s on 4 vCPUs (AMD EPYC).", "Our DFT code, revPBE relaxation (8 atoms, 560 k-points, 6 steps): 36 s on 16 vCPUs (Intel Xeon).", "Our DFT code, revPBE single point with band energies (8 atoms, 256 k-points, bands at 255 k-points): 21 s on 4 vCPUs (AMD EPYC).", "Together these used 17 vCPU-minutes."]}}